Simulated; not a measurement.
{"formula": "LaScGa2Al2", "space_group": "P-3m1", "property": "surface energy and work function", "of": {"face": "(1 0 -1 0)", "termination": "half a plane of LaSc, with GaAl at 1.28 Å beneath it as cut"}, "method": {"name": "r²SCAN on a slab", "program": "dft", "known_error": "In our r²SCAN tests, work functions were 0.2 eV too low on average and up to 0.7 (37 faces of 16 crystals), and five elements' mean surface energies within 21% of measurement; compounds' are untested."}, "notes": ["The surface stress is rough: in our test on one face of a metal, it went from 0.8 to 1.9 N/m with the mesh and the thickness.", "The cut leaves half of one plane on each side, and a face that ends in a whole plane can have very different values.", "The slab is bare and stoichiometric. A learned potential (PET-OMat) chose its cut and starting positions, from which r²SCAN relaxed it. A reconstruction may have been missed, and no other thickness was tried."], "structure": {"cell": {"a": 4.44, "c": 7.254}, "sites": [["La", "1a", 0, 0, 0], ["Sc", "1b", 0, 0, 0.5], ["Ga", "2d", "1/3", "2/3", 0.2892], ["Al", "2d", "1/3", "2/3", 0.7101]], "relaxed_in": "r²SCAN", "starting_structure": "a calculated one from the Alexandria database", "slab": {"atoms": 48, "thickness_A": 15.4, "surface_cell": {"a": 7.25, "b": 8.88, "gamma": 90.0}}}, "values": {"surface_energy_J_per_m2": 1.32, "work_function_eV": 2.97, "tensile_surface_stress_averaged_over_directions_N_per_m": 0.9, "outer_atoms_move_out_from_slab_middle_A": {"La": -0.2, "Sc": -0.27}}, "ground_state": {"method": "r²SCAN", "program": "dft", "energy_above_hull_meV_per_atom": 65, "magnetic_order": "none"}, "notes_on_the_results": {"notes": ["The cut breaks 9.3 La–Al (3.32 Å), 9.3 La–Ga (3.31 Å), 9.3 Sc–Al (2.98 Å), 9.3 Sc–Ga (2.98 Å) and 6.2 Ga–Al (2.56 Å) bonds per nm², for the two new faces together.", "Another cut of this face gives 1.33 J/m²."]}, "run_times": {"this_property": ["The learned potential PET-OMat, first guess at the structure, which DFT may not use (6 atoms): 9 s on 4 vCPUs (AMD EPYC).", "The learned potential PET-OMat, screening and relaxations of candidate slabs, 3 runs (at most 112 atoms): from 31 s (1 face) to 3.2 min (12 faces) on 16 vCPUs (AMD EPYC), summing to 4.6 min.", "r²SCAN relaxation in a fixed cell, 5 runs (cell with vacuum): from 15 s (12 atoms, 81 k-points, 4 steps) to 1.7 min (30 atoms, 45 k-points, 6 steps) on 16 vCPUs, summing to 4.7 min.", "r²SCAN single point, 4 runs: from 20 s (6 atoms, 1,521 k-points) to 84 s (6 atoms, 1,820 k-points) on 4 vCPUs (Intel Xeon), summing to 3.7 min.", "r²SCAN single point, 6 runs: from 40 s (24 atoms, 104 k-points, cell with vacuum) to 2.0 min (30 atoms, 91 k-points, cell with vacuum) on 16 vCPUs, summing to 6.9 min.", "Together these used 4.6 vCPU-hours.", "These runs were for 5 cuts of its faces together."]}}